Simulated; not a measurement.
{"formula": "HgIn2Te4", "space_group": "I-42m", "property": "relaxed structure and ground state", "method": {"name": "PBE0", "program": "dft", "in_general": "The crystal is relaxed with density functional theory in a plane-wave PAW code, using PBE0, a hybrid functional with a quarter of exact exchange, with spin. DFT starts from a learned potential's guess (PET-MAD or PET-OMat) where that lies near the starting structure, and from the starting structure too where the guess goes far. A few collinear magnetic orders are tried wherever a moment survives, and the relaxation keeps the starting symmetry unless such an order lowers it. All this is at 0 K, for perfectly ordered crystals, without zero-point energy, spin–orbit coupling, a Hubbard U or long-range dispersion forces. Here r²SCAN relaxes each crystal first and searches its magnetic orders. PBE0 then relaxes it again on a coarser k-mesh, and its energy is corrected to the usual mesh by the change that r²SCAN shows between the two. In HSE06, where we tested it, that leaves an error of about 2 meV per atom in an insulator, and up to 20 in a metal. Where both functionals give a crystal no moments and a gap of over 0.15 eV, and r²SCAN shows that the coarser mesh displaces its structure, that is corrected in the same way.", "caveats": ["PBE0 is meant for wide gaps. In our tests, those that it put under 5 eV were 0.5 eV too wide on average, though ZnO's and AgCl's were a little too narrow.", "Spin–orbit coupling, which is left out, may narrow this gap. In our tests on 257 tellurides, pooled over methods from PBE and r²SCAN to hybrids and G₀W₀, it took 0.2 eV off the gap in the median, and up to 0.6.", "Two orderings of Hg and In have been reported. This is the one in I-42m, and the one in I-4 is calculated apart."]}, "structure": {"cell": {"a": 6.255, "c": 12.824}, "sites": [["Hg", "2a", 0, 0, 0], ["In", "4d", 0, 0.5, 0.25], ["Te", "8i", 0.2749, 0.2749, 0.1155]], "relaxed_in": "PBE0", "starting_structure": "a guess, made by ordering Hg and In as in a defect stannite, in the cell of an entry of the Crystallography Open Database", "before_relaxation": {"space_group": "I-42m", "cell": {"a": 6.186, "c": 12.37}, "sites": [["Hg", "2a", 0, 0, 0], ["In", "4d", 0, 0.5, 0.25], ["Te", "8i", 0.273, 0.273, 0.113]]}}, "values": {"volume_Å3_per_atom": 35.84, "density_g_per_cm3": 6.23, "formation_energy_eV_per_atom": -0.437, "band_gap_eV": 1.8, "least_direct_gap_eV": 1.8, "magnetic_order": "none"}, "notes_on_the_results": {"notes": ["Relaxed HgIn₂Te₄: space group I-42m, 7 atoms in the primitive cell, 35.84 Å³ per atom, 6.23 g/cm³", "Neighbours: Hg has 4 Te at 2.85 Å [HgTe₄ tetrahedron, angles 106 to 117°]. In has 4 Te at 2.81 Å [InTe₄ tetrahedron, angles 104 to 112°]. Te has 2 In at 2.81 Å and 1 Hg at 2.85 Å.", "Formation energy: −0.437 eV per atom, from bcc Hg (space group Im-3m; PBE0 puts this form 18 meV per atom lower than α-Hg), tetragonal In (space group I4/mmm) and trigonal Te (space group P3_121).", "Magnetism: no moments.", "r²SCAN had relaxed the crystal to 36.03 Å³ per atom.", "Band gap (PBE0): 1.80 eV, direct, at Γ. Spin–orbit coupling, which is left out, may narrow this gap. In our tests on 257 tellurides, pooled over methods from PBE and r²SCAN to hybrids and G₀W₀, it took 0.2 eV off the gap in the median, and up to 0.6. On this structure r²SCAN's gap is 0.90 eV, and direct. PBE0 is meant for wide gaps. In our tests, those that it put under 5 eV were 0.5 eV too wide on average, though ZnO's and AgCl's were a little too narrow."]}, "run_times": {"this_calculation": ["The learned potential PET-MAD, first guess at the structure, which DFT may not use (7 atoms): 16 s on 4 vCPUs (AMD EPYC).", "r²SCAN single point, 4 runs (7 atoms): from 5 s (32 k-points) to 27 s (36 k-points, spin-polarised) on 4 vCPUs (AMD EPYC), summing to 53 s.", "r²SCAN relaxation, 2 runs (7 atoms): 17 s (147 k-points, 2 steps) and 83 s (75 k-points, 4 steps) on 4 vCPUs.", "PBE0 relaxation (7 atoms, 32 k-points, 4 steps): 94 s on 16 vCPUs (AMD EPYC).", "r²SCAN single point with band energies, 4 runs (7 atoms, 5×5×5 k-mesh): from 10 s (bands at 11 k-points) to 40 s (bands at 61 k-points) on 4 vCPUs, summing to 87 s.", "PBE0 single point (7 atoms, 75 k-points): 24 s on 16 vCPUs (AMD EPYC).", "PBE0 single point with band energies (7 atoms, 75 k-points, bands at 2 k-points): 46 s on 16 vCPUs (AMD EPYC).", "Together these used 61 vCPU-minutes."]}}